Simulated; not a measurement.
{"formula": "C9H8O2S", "space_group": "P2_1", "property": "Bader charges", "method": {"name": "r²SCAN+rVV10, with Bader's analysis of an all-electron density by linearised augmented plane waves (LAPW), on the structure that was relaxed by PAW", "program": "dft", "known_error": "We give no figure for the error by LAPW, which is used since the crystal has a C–C bond under 1.3 Å. How the electrons of a short C–C bond, triple or double, are divided between its two carbons is sensitive to the method and the basis, so those carbons' own charges are less sure than an element's mean."}, "notes": ["Sites are numbered by element in the order of the structure's list, and are given only where an element's atoms differ by 0.05 e or more.", "A Bader charge is not an oxidation state: in a salt it's usually smaller, and in an alloy it also counts how the atoms share the space.", "Our own script averages the atoms' charges, and gives any maximum of the density on a bond between two like atoms of a non-metal or metalloid to those atoms.", "The remaining notes are on the crystal's structure and ground state.", "In a crystal of molecules, the gap in r²SCAN+rVV10 was typically 35 to 45% narrower than by G₀W₀ in our tests."], "values": {"mean_charges_e": {"C": -0.07, "H": 0.1, "O": -1.39, "S": 2.62}, "charges_of_unlike_sites_e": {"C1": -0.01, "C2": -0.16, "C3": 0.09, "C4": -0.19, "C5": 0.0, "C6": 0.0, "C7": -0.35, "C8": 0.01, "C9": 0.0, "H1": 0.09, "H2": 0.05, "H3": 0.11, "H4": 0.07, "H5": 0.06, "H6": 0.07, "H7": 0.11, "H8": 0.21}, "mean_basin_volumes_Å3": {"C": 12.0, "H": 5.9, "O": 17.8, "S": 6.8}}, "structure": {"cell": {"a": 5.947, "b": 9.203, "c": 7.728, "beta": 108.58}, "sites": [["C", "2a", 0.0356, 0, 0.4929], ["C", "2a", 0.0626, 0.7053, 0.1723], ["C", "2a", 0.1102, 0.1794, 0.2881], ["C", "2a", 0.1218, 0.6552, 0.8307], ["C", "2a", 0.1865, 0.0987, 0.4504], ["C", "2a", 0.1931, 0.4787, 0.6253], ["C", "2a", 0.2648, 0.283, 0.2508], ["C", "2a", 0.2714, 0.5558, 0.7881], ["C", "2a", 0.3977, 0.3716, 0.2215], ["H", "2a", 0.0778, 0.588, 0.1908], ["H", "2a", 0.0966, 0.9398, 0.62], ["H", "2a", 0.1214, 0.2374, 0.8922], ["H", "2a", 0.139, 0.7622, 0.3017], ["H", "2a", 0.3107, 0.4014, 0.5925], ["H", "2a", 0.3638, 0.1168, 0.5434], ["H", "2a", 0.4494, 0.54, 0.8808], ["H", "2a", 0.5075, 0.4513, 0.1879], ["O", "2a", 0.2045, 0.9093, 0.9926], ["O", "2a", 0.4765, 0.7051, 0.1268], ["S", "2a", 0.2369, 0.7559, 0.0362]], "relaxed_in": "r²SCAN+rVV10", "starting_structure": "a measured one from the Crystallography Open Database"}, "ground_state": {"method": "r²SCAN+rVV10", "program": "dft", "energy_above_hull_meV_per_atom": 309, "magnetic_order": "none"}, "notes_on_the_results": {"notes": ["The remaining notes are on the crystal's structure and ground state.", "Its volume ends 8% smaller than in the measured structure from which it began. The calculation leaves out thermal and zero-point expansion."]}, "run_times": {"this_property": ["r²SCAN+rVV10 all-electron LAPW single point with Bader charges (40 atoms, 96 k-points): 3.7 min on 16 vCPUs (Intel Xeon)."]}}